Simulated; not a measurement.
{"formula": "Rb5IrO6", "space_group": "C2/m", "property": "relaxed structure and formation energy", "method": {"name": "r²SCAN", "program": "Our DFT code, and our DFT code for spin–orbit coupling, in r²SCAN's locally collinear form", "known_error": "On oxides and halides in our tests, it missed measured formation enthalpies by 0.07 eV per atom and volumes by 1% on average. Its competing phases and elements may have used any of our builds. Put on one zero, their energies agreed within 0.13 meV per atom in nine of ten, but about one magnetic run in fifty ended in another state."}, "notes": ["A learned potential took the relaxation's first steps, and DFT finished it. No distortion of lower symmetry was looked for, except any that an order of spins or orbitals brings, so the crystal may be unstable against one.", "The hull is built from a list of measured and predicted phases of these elements, in the same method. Most of those were relaxed by a learned potential and then loosely by DFT, which in a few left the potential's cell as it was.", "In our tests the cohesive energies of 22 transition metals missed by 0.4 eV per atom on average, and a compound carries its elements' errors in proportion.", "The states at the Fermi level are averaged over about 0.1 eV.", "A label such as Rb1 counts that element's sites, in the structure's order.", "The formation energy is relative to bcc Rb, fcc Ir and O₂ molecules.", "Our list of phases has no other structure of this formula, so none was compared.", "Without a U, r²SCAN can turn an insulating oxide or halide with moments into a metal.", "The magnetic orders were compared without spin–orbit coupling, which is strong on Ir, and can change which is lowest.", "r²SCAN can give a metal moments that are too large, or that the real one lacks, and can choose the wrong order."], "caution": "Some of these results are doubtful; see the notes after them.", "structure": {"cell": {"a": 6.658, "b": 11.366, "c": 6.439, "beta": 111.05}, "sites": [["Rb", "2a", 0, 0, 0], ["Rb", "4g", 0, 0.333, 0], ["Rb", "4h", 0, 0.1668, 0.5], ["Ir", "2d", 0, 0.5, 0.5], ["O", "4i", 0.326, 0, 0.6844], ["O", "8j", 0.1814, 0.3807, 0.6863]], "relaxed_in": "r²SCAN", "before_relaxation": {"source": "a calculated one from the Alexandria database", "space_group": "C2/m", "cell": {"a": 6.733, "b": 11.623, "c": 6.538, "beta": 110.58}, "sites": [["Rb", "2a", 0, 0, 0], ["Rb", "4g", 0, 0.3387, 0], ["Rb", "4h", 0, 0.1676, 0.5], ["Ir", "2d", 0, 0.5, 0.5], ["O", "4i", 0.3233, 0, 0.6822], ["O", "8j", 0.1806, 0.3813, 0.6868]]}}, "values": {"formation_energy_eV_per_atom": -1.283, "energy_above_hull_meV_per_atom": 1, "cohesive_energy_eV_per_atom": 3.61, "band_gap_eV": 0.0, "states_at_fermi_level_per_eV_per_atom": 0.59, "unenhanced_sommerfeld_coefficient_mJ_per_K2_per_mol_of_atoms": 1.4, "density_g_per_cm3": 5.23, "volume_Å3_per_atom": 18.95, "magnetic_order": "ferromagnetic", "kind_of_order_is_decided_in_this_method": false, "net_moment_μB_per_formula_unit": 2.0, "formation_energy_with_spin_orbit_eV_per_atom": -1.294, "band_gap_with_spin_orbit_eV": 0.0, "states_at_fermi_level_with_spin_orbit_per_eV_per_atom": 0.28, "dimensions_of_bonding": 3, "is_polar": false, "nearest_neighbours_Å": {"Ir–O": 1.92, "Rb–O": 2.71}, "neighbours": {"Rb1": "6 O (4 at 2.71 and 2 at 3.47 Å) [4 more O at 4.16 to 4.21 Å]", "Rb2": "6 O (2 at 2.72, 2 at 2.75 and 2 at 3.38 Å)", "Rb3": "6 O (2 at 2.79, 2 at 2.80 and 2 at 2.84 Å)", "Ir": "6 O (4 at 1.92 and 2 at 1.93 Å) [IrO₆ octahedron]", "O1": "1 Ir at 1.93 Å and 5 Rb (2 at 2.72, 2 at 2.80 and 1 at 3.47 Å)", "O2": "1 Ir at 1.92 Å and 5 Rb (4 at 2.71 to 2.84 and 1 at 3.38 Å)"}, "shortest_distances_of_other_pairs_Å": {"Rb–Rb": 3.71, "Rb–Ir": 3.71}, "lowest_mixture_of_other_formulas": [{"formula": "Rb3IrO4", "space_group": "I4/mmm", "share_of_atoms": 0.667, "formation_energy_eV_per_atom": -1.363, "structure_is_from": "Alexandria"}, {"formula": "Rb2O2", "space_group": "Immm", "share_of_atoms": 0.333, "formation_energy_eV_per_atom": -1.125, "structure_is_from": "the Materials Project"}], "energy_above_that_mixture_meV_per_atom": 1}, "notes_on_the_results": {"notes": ["The values with spin–orbit coupling rest on a further run, with no atom moved and the spins started along c. All the others leave it out. In our tests on six compounds, our DFT code and VASP differed by 0.01 eV per atom on average in the coupling's effect on the formation energy. The states vary steeply with energy near the Fermi level, so their average can be far from the density at that level itself.", "The relaxed crystal is itself among the listed phases, one from Alexandria.", "The magnetic order is undecided, since the lowest states are too close to rank with confidence.", "Spin–orbit coupling's change in the states at the Fermi level is so large that it may come from a sharp peak in the density of states, and is then unreliable.", "The spins' common axis was held where it started, and another may be lower in energy.", "With spin–orbit coupling, Ir's spin density can point many ways within each atom, and r²SCAN has no unique form for that. The run with it takes the locally collinear form, which follows the spin's direction at each point. The gap and Ir's spin can depend strongly on that choice, and on the code. The projected form, which is our DFT code's default and takes only the spin along one axis, tends to give narrower gaps, and the multicollinear form wider ones. None is known to be the most accurate. We haven't tested this form's energies or densities of states against another code."]}, "run_times": {"relaxation_and_ground_state": ["The learned potential PET-MAD, first guess at the structure, which DFT may not use (12 atoms): 9 s on 4 vCPUs (Intel Xeon).", "Our DFT code, r²SCAN single point, 2 runs (12 atoms): 19 s (5×5×5 k-mesh, light settings) and 22 s (36 k-points, spin-polarised) on 4 vCPUs (Intel Xeon).", "Our DFT code, r²SCAN single point, 17 runs (spin-polarised): from 5 s (12 atoms, 5×5×5 k-mesh, light settings) to 80 s (24 atoms, 256 k-points) on 16 vCPUs, summing to 6.7 min.", "Our DFT code, r²SCAN relaxation, 3 runs (spin-polarised, 5 steps): from 12 s (12 atoms, 192 k-points) to 50 s (24 atoms, 90 k-points) on 16 vCPUs, summing to 1.8 min.", "Our DFT code, r²SCAN single point with band energies, 2 runs (12 atoms, 8×8×8 k-mesh, spin-polarised): 25 s (bands at 18 k-points) and 50 s (bands at 282 k-points) on 16 vCPUs.", "Our DFT code, r²SCAN single point (12 atoms, 100 k-points, with the density of states on a finer mesh, spin-polarised): 2.1 min on 4 vCPUs (Intel Xeon).", "Our DFT code, r²SCAN+SOC single point (12 atoms, 100 k-points, with the density of states on a finer mesh): 36 min on 4 vCPUs (Intel Xeon).", "Together these used 5.2 vCPU-hours."]}}